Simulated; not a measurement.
{"formula": "MnAs", "space_group": "P6_3/mmc", "property": "Bader charges", "method": {"name": "r²SCAN, with Bader's analysis of the density", "program": "our DFT code", "known_error": "In our tests on over 100 crystals, our DFT code's and VASP's mean charges of an element differed by 0.01 e in the median, and by about 0.3 e at most, in perchlorates, where our DFT code's match a calculation with all the electrons."}, "notes": ["A Bader charge is not an oxidation state: in a salt it's usually smaller, and in an alloy it also counts how the atoms share the space.", "Our own script averages the atoms' charges, and gives any maximum of the density on a bond between two like atoms of a non-metal or metalloid to those atoms.", "Electrons between the atoms, as in an electride, count as an atom's unless the density has a maximum there.", "The remaining notes are on the crystal's structure and ground state.", "r²SCAN can give a metal moments that are too large, or that the real one lacks, and can choose the wrong order.", "r²SCAN's large moments on Mn made several metals' volumes over 5% too large in our tests."], "values": {"mean_charges_e": {"Mn": 0.89, "As": -0.89}, "mean_basin_volumes_Å3": {"Mn": 11.6, "As": 23.2}}, "structure": {"cell": {"a": 3.749, "c": 5.72}, "sites": [["Mn", "2a", 0, 0, 0], ["As", "2c", "1/3", "2/3", 0.25]], "relaxed_in": "r²SCAN", "starting_structure": "a calculated one from the Materials Project"}, "ground_state": {"method": "r²SCAN", "program": "our DFT code", "energy_above_hull_meV_per_atom": 0, "magnetic_order": "ferromagnetic"}, "notes_on_the_results": {"notes": ["The remaining notes are on the crystal's structure and ground state.", "The crystal's relaxation began in space group Pnma with 8 atoms in the primitive cell, and ended within 0.03 Å of the higher symmetry of space group P6_3/mmc."]}, "run_times": {"this_property": ["Our DFT code, r²SCAN single point with Bader charges (8 atoms, 648 k-points, spin-polarised): 43 s on 16 vCPUs (Intel Xeon)."]}}